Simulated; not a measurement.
{"series": "A vacancy on N's site in GaN, at each charge, as a scatterer of heat", "what_changes": "the charge", "about": "These values are gathered from the members' own records, and the series may have further members that aren't given here. A pair of members is compared in the methods that have both. The methods disagree on it if two put it in opposite orders, each by more than any stated margin, and it's otherwise too close to tell if one is within that margin. Signs are counted likewise. A percentage is null where the mean size is within the margin. Agreement between methods doesn't show that they're right.", "quantities": [{"quantity": "the thermal resistivity that 1e20 defects per cm³ add at 300 K, in m K/kW", "methods_and_checks": ["Each value is from VASP's force constants in that method, our T-matrix for one defect, and phono3py's Boltzmann equation, with our own sum over the three lowest branches. HSE06 and PBEsol take part of their force constants from r²SCAN, so the three aren't independent. Scattering by free carriers is left out, and for dopants that give them the measured added resistivity is typically four times r²SCAN's. For other impurities r²SCAN's is typically off by a factor of 1.6, either way. Both missed our pass mark of 1.5. Defects nearly always lower the conductivity, so the tally of signs says little here."], "members": [{"member": "a charge of +3", "r²SCAN": 6.81, "HSE06": 6.46, "PBEsol": 6.87}, {"member": "a charge of +1", "r²SCAN": 6.82, "HSE06": 6.19, "PBEsol": 6.82}], "agreement": {"all methods": {"on_each_member's_sign": {"agree": 2, "disagree": 0}, "on_each_pair's_order": {"agree": 0, "disagree": 1}}, "HSE06 against r²SCAN": {"on_each_member's_sign": {"agree": 2, "disagree": 0}, "on_each_pair's_order": {"agree": 0, "disagree": 1}, "mean_difference": -0.49, "mean_absolute_difference_as_percent_of_the_mean_size": 7.2, "mean_absolute_difference_in_changes_between_members_as_percent_of_their_mean_size": 2800.0}, "PBEsol against r²SCAN": {"on_each_member's_sign": {"agree": 2, "disagree": 0}, "on_each_pair's_order": {"agree": 0, "disagree": 1}, "mean_difference": 0.03, "mean_absolute_difference_as_percent_of_the_mean_size": 0.4, "mean_absolute_difference_in_changes_between_members_as_percent_of_their_mean_size": 600.0}}}, {"quantity": "the fall in the conductivity, as a mean over directions, at 300 K with 1e20 defects per cm³, in per cent", "methods_and_checks": ["Each value is from VASP's force constants in that method, our T-matrix for one defect, and phono3py's Boltzmann equation, with our own sum over the three lowest branches. HSE06 and PBEsol take part of their force constants from r²SCAN, so the three aren't independent. Scattering by free carriers is left out, and for dopants that give them the measured added resistivity is typically four times r²SCAN's. For other impurities r²SCAN's is typically off by a factor of 1.6, either way. Both missed our pass mark of 1.5. Defects nearly always lower the conductivity, so the tally of signs says little here."], "members": [{"member": "a charge of +3", "r²SCAN": 61.7, "HSE06": 60.2, "PBEsol": 60.3}, {"member": "a charge of +1", "r²SCAN": 61.7, "HSE06": 59.2, "PBEsol": 60.1}], "agreement": {"margin": 1.0, "all methods": {"on_each_member's_sign": {"agree": 2, "disagree": 0}, "on_each_pair's_order": {"agree": 0, "disagree": 0, "too_close_to_tell": 1}}, "HSE06 against r²SCAN": {"on_each_member's_sign": {"agree": 2, "disagree": 0}, "on_each_pair's_order": {"agree": 0, "disagree": 0, "too_close_to_tell": 1}, "mean_difference": -2.0, "mean_absolute_difference_as_percent_of_the_mean_size": 3.2, "mean_absolute_difference_in_changes_between_members_as_percent_of_their_mean_size": null}, "PBEsol against r²SCAN": {"on_each_member's_sign": {"agree": 2, "disagree": 0}, "on_each_pair's_order": {"agree": 0, "disagree": 0, "too_close_to_tell": 1}, "mean_difference": -1.5, "mean_absolute_difference_as_percent_of_the_mean_size": 2.4, "mean_absolute_difference_in_changes_between_members_as_percent_of_their_mean_size": null}}}]}